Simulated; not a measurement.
{"step": "Ir(acac)3* → Ir(CH3C(O)CC(CH3)O)(acac)2* + H*", "covered_by": "B*, 4 in the cell, or 2.2 a nm²", "abbreviations": {"acac": "acetylacetonate, C5H7O2"}, "face": "Ir(211)", "about": "Part of a network of reactions for the thermal atomic layer deposition of Ir on itself. The slab was cut from the crystal at rev-vdW-DF2's lattice (a = 3.859 Å), and is 8.5 Å thick, with its lowest 50% of atoms held. It has (111) terraces three atoms wide, between (100) steps. In rev-vdW-DF2's tests of this slab with Cl, CO and an adatom, a finer k-mesh than the energies' moved an energy of adsorption by up to 0.008 eV (0.4%), a wider cell (where the site was the same) by 0.009 eV (0.5%), and more held layers by 0.02 eV (1.2%), where the percentages are of those energies' mean size.", "method": "Plane-wave PAW DFT in our DFT code. rev-vdW-DF2 made the structures and vibrations, from starts that learned potentials proposed, and r²SCAN+rVV10, optB88-vdW and RPBE are single points on those structures. optB88-vdW is close kin to rev-vdW-DF2, so their agreement shows little. RPBE has no dispersion, so it binds large fragments too weakly, to the slab and to each other. A star marks what is adsorbed. Energies are electronic, with no zero-point energy unless they say so. PET-MAD ran with D3 dispersion. The slab is Ir120, with its lowest 60 atoms held, in a cell of 1.82 nm² by 30 Å, with a dipole correction. Its k-mesh is 2×2 shifted for structures and 2×2 shifted for energies, which are extrapolated from a Gaussian smearing of 0.2 eV. Each energy had a search for lower electronic states. rev-vdW-DF2's also tested for a magnet, and the other methods have spin only where it found one. In a bond or a structure the slab's atoms are marked (s) and the layer's (l), and z is from the slab's highest atom under the layer alone. Atoms count as bonded within 1.22 times the sum of their covalent radii plus 0.1 Å, and hollows of different stacking aren't told apart. Wavenumbers are with the slab held still, so by the reduced mass the stretch of a bond to one of its atoms is too low, by up to about half where that atom is much the lighter. The layer is held still too, so the stretch of a heavy atom's bond to one of its light atoms can be several times too low. The layer serves as the surface. Its atoms stay near their places in the lowest arrangement found in which all touch the slab, and none of the slab's moves by over about 1.8 Å. Each energy is taken against that layer alone. Whatever the equation names is added to the whole layer. Whether such a layer would form, or last at a process's temperature, isn't tested here. Each reactant and product is at its lowest found, in a cell of its own with the whole layer. But Ir(acac)3* was sought by landing the free molecule, so a lower form may lie behind a barrier. A path may pass through such a form, and the values still count from the given one.", "the_layer_alone_in_rev-vdW-DF2": {"copies_by_their_bonds": {"B to 4 Ir": 4}}, "search": "The learned potential PET-MAD began 18 scans and 40 guesses with the bonds half made, and refined the lowest. DFT tried 3 of its lowest paths, and a lower one may exist. Moves between sites are taken to be faster than the step.", "known_errors": ["Against 15 barriers of small molecules on Ru, Rh, Ir and NiAl, derived from measurements (three are those of functionals that match molecular beams, one of them RPBE), the mean absolute error was 0.41 eV (46% of the mean size) in rev-vdW-DF2, 0.50 (55%) in r²SCAN+rVV10, 0.35 (39%) in optB88-vdW and 0.16 (18%) in RPBE. On average rev-vdW-DF2 put the 7 from the gas 0.56 eV (77%) too low, the 5 splittings on the surface 0.29 eV (31%) too low and the 3 recombinations 0.28 eV (22%) too high. In rev-vdW-DF2, 29 differences between them of over 0.2 eV (0.87 on average) were 58% off, and 86% had the right sign. So rev-vdW-DF2 missed our pass mark (0.2 eV and 25%, with differences under 50% off and 85% right in sign). RPBE met it. Trends between faces are barely tested. No measured case had a halogen, a precursor or a large ligand, or was on Mo or a silicide.", "In all 26 whole reactions that were checked against tabulated enthalpies (of metal halides, carbonyls and RuO₄), all four methods put the way from the gaseous precursor to the film too far uphill, by a mean 1.6 to 1.9 eV a molecule (47% to 57% of the mean size). Their spread doesn't show this error, and how it's shared among the steps is unknown.", "That check is of clean faces. Among spectators only two values were checked, water's binding among O on Ru and CO's barrier to burning among O on Rh (with 0.44 of a layer, against the measured 0.5), and the mean absolute error was 0.18 eV (20% of the mean size) in rev-vdW-DF2, 0.33 (37%) in r²SCAN+rVV10, 0.18 (21%) in optB88-vdW and 0.27 (30%) in RPBE. These are too few for a pass.", "A lower arrangement may exist. A fragment that is no step's reactant has seldom had such a start.", "Of 161 random states and tops on covered faces, a search twice as long from another seed found one lower by over 0.1 eV for 29 (18%), by 1.12 eV at most, and only a higher one for 25. It found one for 1 of the 2 that had none.", "In 14 random cases with no spin in the narrower cells, VASP's r²SCAN+rVV10 gave the saddles' heights over their two ends within 0.008 eV of this program's on average (1.0% of their mean size), and 0.04 eV at worst."], "outcome": "The top is a saddle that was converged on DFT's forces, with a negative curvature along its mode. DFT relaxations from its two sides gave the structures before and after it. Those could stop at 0.05 eV/Å, so either may be a shelf and no true minimum.", "top_above_the_reactants_eV": {"covered": {"rev-vdW-DF2": 1.07, "r²SCAN+rVV10": 1.13, "optB88-vdW": 1.13, "RPBE": 1.07, "range": "0.06 eV, 5% of their mean size (0.06 eV without RPBE)"}, "clean": {"rev-vdW-DF2": 0.65, "r²SCAN+rVV10": 0.43, "optB88-vdW": 0.77, "RPBE": 1.73}}, "top_above_the_free_molecule_eV": {"covered": {"rev-vdW-DF2": -1.92, "r²SCAN+rVV10": -2.59, "optB88-vdW": -1.94, "RPBE": 1.02, "range": "3.61 eV, 193% of their mean size (0.67 eV without RPBE)", "signs": "differ, but only by RPBE's"}, "clean": {"rev-vdW-DF2": -2.57, "r²SCAN+rVV10": -3.56, "optB88-vdW": -2.55, "RPBE": 1.39}}, "rise_of_the_top_from_the_clean_face_eV": {"rev-vdW-DF2": 0.65, "r²SCAN+rVV10": 0.96, "optB88-vdW": 0.61, "RPBE": -0.38, "range": "1.34 eV, 206% of their mean size (0.35 eV without RPBE)", "signs": "differ, but only by RPBE's"}, "rates": {"about": "By transition-state theory, at kT/h over the highest in free energy of the top and the two sides, with no tunnelling, diffusion or count of equivalent paths. Where two fragments meet, a constant is per site, and is to be multiplied by both coverages. The adsorbate's atoms vibrate harmonically on a rigid slab, with imaginary modes and those under 50 cm⁻¹ raised to that, which understates the entropy of what is loosely bound. They leave out the layer's own vibrations and the entropy of its arrangements. The products apart have no energy here, so no rise to them is counted.", "°C": [200, 300, 400], "forward": {"rev-vdW-DF2_zero_point_change_to_the_top_eV": -0.21, "rev-vdW-DF2_prefactor_over_the_top_at_300_°C_per_s": "8.6e+12", "log10_rate_constant_per_s": {"rev-vdW-DF2": [3.7, 5.4, 6.6], "r²SCAN+rVV10": [3.1, 4.9, 6.1], "optB88-vdW": [3.0, 4.8, 6.1], "RPBE": [3.6, 5.3, 6.5], "range": [0.7, 0.6, 0.5], "range_without_RPBE": [0.7, 0.6, 0.5]}}, "from_the_gas": {"about": "Of an ideal gas that is trapped at every collision, and then either leaves or takes this step, on 15 sites a nm².", "collisions_per_site_and_s_at_10_Pa": [3600.0, 3300.0, 3100.0], "log10_chance_per_collision": {"rev-vdW-DF2": [0.0, 0.0, 0.0], "r²SCAN+rVV10": [0.0, 0.0, 0.0], "optB88-vdW": [0.0, 0.0, 0.0], "RPBE": [-17.5, -15.9, -14.7], "range": [17.5, 15.9, 14.7], "range_without_RPBE": [0.0, 0.0, 0.0]}}}, "in_rev-vdW-DF2": {"apart": {"Ir(acac)3*": "C to 1 Ir (×3); O to 1 Ir"}, "along_the_path": {"before": {"eV_against_the_top_on_the_structures_mesh": -1.06, "parting_C22–H23_Å": 1.1, "bonded": "C to 1 Ir (×3); O to 1 Ir"}, "top": {"eV_against_the_top_on_the_structures_mesh": 0.0, "parting_C22–H23_Å": 1.64, "bonded": "C to 1 Ir (×3); H to 2 Ir; O to 1 Ir"}, "after": {"eV_against_the_top_on_the_structures_mesh": -0.35, "parting_C22–H23_Å": 2.48, "bonded": "C to 1 Ir (×3); H to 2 Ir; O to 1 Ir"}}, "at_the_top": {"bonds_to_the_slab_Å": {"C22–Ir(s)": [2.09], "H23–Ir(s)": [1.85, 1.93], "C36–Ir(s)": [2.19], "C38–Ir(s)": [2.18], "O43–Ir(s)": [2.1]}, "own_bonds_Å": {"C2–C6": 1.5, "Ir1–O7": 2.01, "C6–O7": 1.29, "C6–C8": 1.4, "C8–C10": 1.4, "C10–C11": 1.5, "Ir1–O15": 2.0, "C10–O15": 1.28, "C16–C20": 1.5, "Ir1–O21": 2.02, "C20–O21": 1.28, "C20–C22": 1.45, "C22–C24": 1.41, "C24–C25": 1.5, "Ir1–O29": 2.02, "C24–O29": 1.3, "C30–C34": 1.5, "Ir1–O35": 2.03, "C34–O35": 1.27, "C34–C36": 1.46, "C36–C38": 1.44, "C38–C39": 1.5, "Ir1–O43": 2.06, "C38–O43": 1.4}, "bader_charge_e": -0.06, "bader_charges_e": {"Ir1": 1.57, "C2": 0.03, "C6": 0.72, "O7": -1.06, "C8": -0.05, "C10": 0.73, "C11": 0.03, "O15": -1.04, "C16": 0.01, "C20": 0.77, "O21": -1.04, "C22": -0.21, "C24": 0.7, "C25": 0.02, "O29": -1.04, "C30": 0.0, "C34": 0.8, "O35": -1.04, "C36": -0.11, "C38": 0.42, "C39": 0.03, "O43": -0.98}, "work_function_eV": {"the_layer_alone": 5.61, "with_it": 4.18}, "wavenumbers_cm-1": "1014i 14 26 39 45 58 63 68 74 76 97 101 118 120 151 159 171 172 190 201 205 211 215 222 231 239 242 259 260 266 275 297 311 328 355 367 369 416 432 442 462 470 477 513 524 538 594 610 626 632 648 651 675 677 684 693 777 781 822 880 882 927 928 946 973 981 988 991 1001 1003 1005 1008 1013 1016 1018 1021 1096 1142 1188 1194 1228 1234 1266 1319 1333 1335 1339 1342 1350 1353 1371 1384 1389 1398 1401 1405 1407 1409 1416 1422 1423 1425 1430 1435 1442 1455 1491 1519 1527 2902 2914 2918 2925 2955 2960 2978 2988 2991 2991 2993 3008 3015 3019 3021 3043 3045 3056 3057 3111", "structure_Å": "Ir1 0.00 0.00 3.75; C2 1.73 2.80 6.47; H3 2.79 2.60 6.25; H4 1.46 3.72 5.94; H5 1.61 2.96 7.55; C6 0.90 1.65 5.97; O7 1.00 1.46 4.70; C8 0.12 0.91 6.86; H9 0.15 1.21 7.90; C10 -0.70 -0.20 6.56; C11 -1.47 -0.89 7.65; H12 -1.31 -0.42 8.63; H13 -1.17 -1.94 7.71; H14 -2.54 -0.87 7.41; O15 -0.87 -0.72 5.40; C16 -1.40 -3.75 2.43; H17 -0.97 -4.57 1.83; H18 -2.40 -3.48 2.05; H19 -1.52 -4.10 3.47; C20 -0.51 -2.55 2.49; O21 -1.07 -1.49 2.91; C22 0.91 -2.62 2.19; H23 1.44 -3.95 1.40; C24 1.89 -2.02 3.01; C25 3.35 -2.29 2.83; H26 3.82 -1.41 2.34; H27 3.54 -3.17 2.21; H28 3.82 -2.40 3.81; O29 1.60 -1.22 3.99; C30 -2.70 3.21 2.76; H31 -3.30 3.06 3.66; H32 -3.30 2.87 1.89; H33 -2.47 4.27 2.59; C34 -1.45 2.39 2.82; O35 -1.54 1.28 3.43; C36 -0.22 2.91 2.24; H37 -0.06 3.97 2.46; C38 0.97 2.14 1.94; C39 2.35 2.67 2.19; H40 2.61 2.48 3.24; H41 2.41 3.75 1.97; H42 3.08 2.15 1.55; O43 0.89 0.74 2.05; Ir(s) 1.12 -2.67 0.11; Ir(s) 1.66 -5.31 0.04; Ir(s) 0.03 2.76 0.07; Ir(s) 0.57 0.12 0.07"}}, "notes": ["Ir(acac)3* is taken as it lands from the gas, with no full bond from its Ir to the slab. A form with one may be much lower, and may be the one in which it lands on another face."], "run_times": ["a search for a fragment's layers with the learned potential PET-MAD (163 atoms): 7,019 s on 16 vCPUs (AMD EPYC).", "anneals by molecular dynamics, and relaxations with a learned potential, and not DFT (124 atoms): 29 s on one shared H100.", "relaxations with a learned potential, and not DFT (124 atoms): 1 s on one shared H100.", "rev-vdW-DF2 relaxation of a slab in our DFT code, 4 runs (124 atoms): 175 to 586 s each on 16 vCPUs (AMD EPYC, Intel Xeon).", "rev-vdW-DF2 single point on a slab in our DFT code, with a search for lower electronic states, 4 runs (124 to 167 atoms): 200 to 849 s each on 16 vCPUs (AMD EPYC, Intel Xeon).", "a search for a fragment's poses with the learned potential PET-MAD (167 atoms): 3,929 s on 16 vCPUs (AMD EPYC).", "a search for a step's saddles with the learned potential PET-MAD (167 atoms): 1,587 s on 16 vCPUs (AMD EPYC).", "rev-vdW-DF2 search for a saddle and its ends in our DFT code, with the learned potential PET-MAD choosing the steps (167 atoms): 13,909 s on 16 vCPUs (Intel Xeon).", "r²SCAN+rVV10 single point on a slab in our DFT code, with a search for lower electronic states, 2 runs (124 to 167 atoms): 584 to 767 s each on 16 vCPUs (Intel Xeon).", "optB88-vdW single point on a slab in our DFT code, with a search for lower electronic states, 2 runs (124 to 167 atoms): 141 to 262 s each on 16 vCPUs (AMD EPYC, Intel Xeon).", "RPBE single point on a slab in our DFT code, with a search for lower electronic states, 2 runs (124 to 167 atoms): 88 to 156 s each on 16 vCPUs (AMD EPYC, Intel Xeon).", "rev-vdW-DF2 force constants of an adsorbate by finite differences in our DFT code, 8 runs (167 atoms): 1,499 to 4,002 s each on 16 vCPUs (AMD EPYC, Intel Xeon)."]}